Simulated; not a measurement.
{"fragment": "CH3CCCCH2", "formula": "C5H5", "face": "Mo(110)", "about": "Part of a network of reactions for the thermal atomic layer deposition of Mo on itself. The slab was cut from the crystal at rev-vdW-DF2's lattice (a = 3.149 Å), and is 6.7 Å thick, with its lowest 50% of atoms held. In rev-vdW-DF2's tests of this slab with Cl, CO and an adatom, a finer k-mesh than the energies' moved an energy of adsorption by up to 0.03 eV (1.5%), a wider cell (where the site was the same) by 0.02 eV (0.8%), and more held layers by 0.02 eV (0.9%), where the percentages are of those energies' mean size. ", "method": "Plane-wave PAW DFT. rev-vdW-DF2 made the structures and vibrations, from starts that learned potentials proposed, and r²SCAN+rVV10, optB88-vdW and RPBE are single points on those structures. optB88-vdW is close kin to rev-vdW-DF2, so their agreement shows little, and RPBE has no dispersion, so it binds large fragments too weakly. A star marks what is adsorbed. Each fragment is alone in its cell on a clean face, where a film that grows is crowded and rough. Energies are electronic, with no zero-point energy unless they say so. The slab is Mo64, with its lowest 32 atoms held, in a cell of 1.12 nm² by 22.5 Å, with a dipole correction. Its k-mesh is 2×2 shifted for structures and 3×3 for energies, which are extrapolated from a Gaussian smearing of 0.2 eV. Each energy had a search for lower electronic states. rev-vdW-DF2's also tested for a magnet, and the other methods have spin only where it found one. Free molecules and solids were relaxed in rev-vdW-DF2 too, in cells and meshes of their own, and each method has one cutoff for them and the slab. Atoms count as bonded within 1.22 times the sum of their covalent radii plus 0.1 Å, and hollows of different stacking aren't told apart. Wavenumbers are with the slab held still, so by the reduced mass the stretch of a bond to one of its atoms is too low, by up to about half where that atom is much the lighter.", "search": "The learned potential PET-MAD relaxed 112 starts, which were made by docking it at random sites. It then tried 96 changes to the lowest. Another learned potential relaxed 144 more starts. DFT relaxed 5 of the proposed structures.", "known_errors": ["Against 9 binding energies of H, O and small molecules on Ru, Rh and Ir, derived from measurements, the mean absolute error was 0.33 eV (29% of the mean size) in rev-vdW-DF2, 0.49 (43%) in r²SCAN+rVV10, 0.33 (29%) in optB88-vdW and 0.29 (25%) in RPBE. In rev-vdW-DF2, all of them were too strong. RPBE's error is mostly that of NH₃ and two alkanes, which it binds too weakly or not at all. In rev-vdW-DF2, 7 differences between them of over 0.2 eV (0.61 on average) were 25% off, and 100% had the right sign. So rev-vdW-DF2 missed our pass mark (0.2 eV and 25%, with differences under 50% off and 85% right in sign). Trends between faces are barely tested. No measured case had a halogen, a precursor or a large ligand, or was on Mo or a compound.", "A random 75 early fragments were searched again, about three times as hard and from another seed. In rev-vdW-DF2 that found a state over 0.1 eV lower (3% of a mean formation energy) in 6 of them, by at most 0.8 eV. The larger ones among them had had about 50 to 65 starts on PET-MAD, where later ones have 112."], "first_starts_that_became_something_else_on_PET-MAD": {"CH3CCCC* + 2 H*": 1, "CH3CCCH2C*": 1}, "formation_energy_eV": {"reaction": "5 CH4(g) → CH3CCCCH2* + 7.5 H2(g)", "rev-vdW-DF2": 3.52, "r²SCAN+rVV10": 4.0, "optB88-vdW": 3.63, "RPBE": 5.19, "range": "1.67 eV, 41% of their mean size (0.48 eV without RPBE)", "signs": "agree"}, "in_rev-vdW-DF2": {"bonded": "C to 1 Mo; C to 3 Mo (×3)", "bonds_to_the_slab_Å": {"C1–Mo(s)": [2.28], "C4–Mo(s)": [2.12, 2.37, 2.37], "C5–Mo(s)": [2.13, 2.17, 2.29], "C6–Mo(s)": [2.2, 2.3, 2.33]}, "own_bonds_Å": {"C1–C4": 1.43, "C4–C5": 1.44, "C5–C6": 1.44, "C6–C7": 1.51}, "bader_charge_e": -1.68, "bader_charges_e": {"C1": -0.21, "C4": -0.5, "C5": -0.58, "C6": -0.52, "C7": 0.03}, "work_function_eV": {"clean": 4.84, "with_it": 4.45}, "d_band_centre_of_the_bonded_atoms_when_clean_eV": -0.21, "largest_move_of_a_slab_atom_Å": 0.18, "wavenumbers_cm-1": "114 121 143 176 211 278 302 350 366 431 501 547 653 702 821 936 965 1007 1039 1170 1333 1341 1396 1411 1413 2909 2964 2975 2977 3037", "poses_and_their_eV_above_it_on_the_structures_mesh": [["C to 1 Mo; C to 3 Mo (×3)", 0.0], ["C to 2 Mo; C to 3 Mo (×3)", 0.03], ["C to 2 Mo (×2); C to 3 Mo (×2)", 0.07], ["C to 1 Mo; C to 3 Mo (×3)", 0.14], ["C to 1 Mo; C to 3 Mo (×3)", 0.22]], "structure_Å": "C1 0.00 0.00 2.35; H2 0.73 -0.67 2.82; H3 -0.92 0.12 2.93; C4 0.50 1.11 1.59; C5 0.32 2.53 1.43; C6 -0.72 3.50 1.62; C7 -1.31 3.76 2.99; H8 -2.22 4.39 2.94; H9 -1.58 2.82 3.49; H10 -0.57 4.29 3.62; Mo(s) -0.07 -0.70 0.18; Mo(s) -1.13 1.85 0.02; Mo(s) 1.83 1.76 0.07; Mo(s) 0.79 4.34 0.10; Mo(s) -1.95 4.47 0.06"}, "run_times": ["a search for a fragment's poses with the learned potential PET-MAD (74 atoms): 326 s on 16 vCPUs (AMD EPYC).", "relaxations with a learned potential, and not DFT (74 atoms): 22 s on one shared H100.", "rev-vdW-DF2 relaxation of a slab, 6 runs (64 to 74 atoms): 29 to 167 s each on 16 vCPUs (AMD EPYC, Intel Xeon).", "rev-vdW-DF2 single point on a slab, with a search for lower electronic states, 4 runs (64 to 74 atoms): 19 to 458 s each on 16 vCPUs (AMD EPYC).", "r²SCAN+rVV10 single point on a slab, with a search for lower electronic states, 2 runs (64 to 74 atoms): 123 to 188 s each on 16 vCPUs (AMD EPYC).", "optB88-vdW single point on a slab, with a search for lower electronic states, 2 runs (64 to 74 atoms): 37 to 220 s each on 16 vCPUs (AMD EPYC, Intel Xeon).", "RPBE single point on a slab, with a search for lower electronic states, 2 runs (64 to 74 atoms): 32 to 74 s each on 16 vCPUs (AMD EPYC).", "rev-vdW-DF2 force constants of an adsorbate by finite differences in the DFT code, 2 runs (74 atoms): 426 to 1,169 s each on 16 vCPUs (AMD EPYC, Intel Xeon)."]}